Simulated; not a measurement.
{"material": "amorphous Ge₃₁Sb₂₂Se₄₇", "nominal_atomic_percent": {"Ge": 31.0, "Sb": 22.0, "Se": 47.0}, "how_its_cells_were_made": "A learned potential (a NEP) cooled 6 melts of about 100 atoms (starting temperature 1200 K) at 0.7 K/ps, under 0.3 GPa, and another, PET-MAD, annealed them. VASP, in r²SCAN+rVV10 without spin, then relaxed each glass's atoms and volume at 0 K. The melts were cooled under a load, which was chosen to bring six trial glasses near their measured densities. So fast a quench leaves more disorder than a real glass has, and the composition may really crystallise or unmix.", "cells": 6, "density": {"method": "The volume that VASP's r²SCAN+rVV10 gave after the learned potential's quench.", "known_error": "It was about 4% under the measured density in 32 chalcogenide glasses and films.", "g_per_cm3": 5.06}, "thermal_conductivity": {"method": "Calculated by the harmonic theory of Allen and Feldman, in r²SCAN+rVV10 without spin, by our plane-wave PAW DFT code. That relaxed each cell's atoms again at its volume, to 0.003 eV/Å, and found its force constants by perturbation theory, at 300 eV and Γ. They were interpolated to 4×4×4 wavevectors, with the long-ranged forces of the Born charges. Those forces are left out in cell 4, and the levels there are smeared by 0.05 eV. A mode's diffusivity sums its couplings to the others by the heat flux, and we gave that sum's delta function a Gaussian's standard deviation of 0.38 to 0.39 meV, which is four spacings of the lower half of the modes. The modes have Bose–Einstein statistics, and the structure is frozen at every temperature. Anharmonicity, the long free paths of sound waves, any electrons' heat and a film's interfaces are left out.", "known_error": "It usually reads low, and it failed its check on changes. For about 35 chalcogenide glasses and films at room temperature, it gave a median of about 0.75 of the measured value, and 0.6 to 1.15 for eight in ten. Most bulk selenides read about 0.7, as did Ge₂Sb₂Te₅, the best-measured film, while one laboratory's films and two Te-rich glasses mostly read high. It followed the changes among bulk Ge–Ga–Se glasses, but among like tellurides it did worse than assuming none. Other temperatures are unchecked, and many such glasses soften or crystallise below 600 K.", "numerical_tests": "In tests on about ten chalcogenide cells, another k-point moved the value at 300 K by up to 4%, and the recommended 500 eV by about 1% at most. Leaving out the Born charges' forces lowered it by 2 to 6%. VASP's force constants, with our own sum, gave 7% more in one cell. Twice the atoms moved GeSe₂'s by −1 ± 3%.", "cautions": ["Some of these results are doubtful; see the notes after them."], "at_300_k_w_per_m_k": 0.173, "its_standard_error_over_the_cells": 0.003, "by_cell_at_300_k_w_per_m_k": {"1": 0.174, "2": 0.181, "3": 0.178, "4": 0.171, "5": 0.162, "6": 0.175}, "thermal_diffusivity_at_300_k_mm2_per_s": 0.124, "by_temperature_w_per_m_k": {"100 K": 0.157, "150 K": 0.167, "200 K": 0.17, "250 K": 0.172, "300 K": 0.173, "400 K": 0.174, "500 K": 0.175, "600 K": 0.175}, "notes_on_the_results": {"cautions": ["In cell 2, some interpolated modes away from Γ are imaginary, and are left out.", "Cell 4: Its response to a field was very uneven, or off by over 10% by the program's estimate, so it was run again without the field."]}}, "minimum_thermal_conductivity": {"method": "Cahill and Pohl's formula, for comparison, with the speeds of sound from Voigt's averages of VASP's r²SCAN+rVV10 elastic constants. For those a learned potential proposed how the ions follow a strain.", "known_error": "It reads high. For about 35 chalcogenides, the value at 300 K was a median 1.3 times the measured one, and 1.1 to 2.1 for eight in ten. Such cells' Young's moduli average about 14% under the measured ones, so the speeds are probably a little low.", "longitudinal_and_transverse_speeds_km_per_s": [2.61, 1.43], "at_300_k_w_per_m_k": 0.32, "at_high_temperature_w_per_m_k": 0.33}, "thermodynamics": {"method": "Our harmonic sums over the same r²SCAN+rVV10 modes of our DFT code, at constant volume.", "known_error": "They weren't checked against measurements. They leave out anharmonicity, expansion, the glass transition and the configurational entropy.", "heat_capacity_j_per_g_k": {"100 K": 0.209, "150 K": 0.245, "200 K": 0.262, "250 K": 0.271, "300 K": 0.276, "400 K": 0.281, "500 K": 0.284, "600 K": 0.285}, "vibrational_entropy_at_300_k_j_per_k_and_mole_of_atoms": 42.0, "zero_point_energy_mev_per_atom": 24.8}, "vibrations": {"method": "Our sums over the same harmonic r²SCAN+rVV10 modes and Allen–Feldman diffusivities of our DFT code, with the cells pooled. A participation ratio is 1 where all atoms share a mode's energy equally.", "known_error": "They weren't checked against measurements. In four cells of various glasses, VASP's wavenumbers agreed within about 5 cm⁻¹ (root mean square). So small a cell describes the lowest band poorly, and overstates a localised mode's participation ratio.", "columns": ["per cent of the modes", "their mean diffusivity in mm²/s", "per cent of the conductivity at 300 K", "their mean participation ratio at Γ", "per cent of the infrared intensity at Γ, by the Born charges of cells 1, 2, 3, 5 and 6"], "by_wavenumber_per_cm": {"0 to 20": [1.8, 0.594, 9.1, 0.34, 0.4], "20 to 40": [7.8, 0.329, 21.7, 0.44, 2.1], "40 to 60": [11.4, 0.238, 22.7, 0.47, 3.7], "60 to 80": [12.0, 0.176, 17.6, 0.47, 4.9], "80 to 100": [11.0, 0.125, 11.5, 0.45, 6.9], "100 to 120": [7.4, 0.085, 5.2, 0.35, 6.5], "120 to 140": [5.4, 0.058, 2.6, 0.23, 8.0], "140 to 160": [5.4, 0.04, 1.7, 0.17, 7.1], "160 to 180": [6.2, 0.042, 2.1, 0.18, 11.8], "180 to 200": [7.2, 0.043, 2.4, 0.18, 12.9], "200 to 220": [7.2, 0.03, 1.7, 0.15, 10.6], "220 to 240": [5.0, 0.019, 0.7, 0.11, 7.0], "240 to 260": [5.0, 0.016, 0.6, 0.1, 7.4], "260 to 280": [4.0, 0.013, 0.4, 0.08, 6.1], "280 to 300": [2.3, 0.009, 0.2, 0.06, 3.3], "300 to 320": [0.9, 0.004, 0.0, 0.04, 1.3]}}, "dielectric_response": {"method": "Perturbation theory in r²SCAN+rVV10 by our DFT code, on one shifted k-point, with the ions' part from the harmonic modes at Γ. One soft mode can dominate that part in a cell, so these are medians over cells 1, 2, 3, 5 and 6.", "known_error": "These weren't checked against measurements, and defect levels in a quenched cell's gap can inflate them. In 99 chalcogenide cells the electronic constant was a median 6% above that of a method in VASP, and the static one 9%. In cells 1, 2, 3, 5 and 6, the program warned that the k-points may be too few for this response.", "electronic_dielectric_constant": 14.0, "static_dielectric_constant": 26.1, "mean_born_charges_e": {"Ge": 1.89, "Sb": 1.75, "Se": -2.09}}, "run_times": ["r²SCAN+rVV10 relaxation, perturbation theory with a field and Allen–Feldman sums in our DFT code, 6 runs (100 atoms): 894 to 1,168 s each on 16 vCPUs (AMD EPYC).", "r²SCAN+rVV10 relaxation, perturbation theory and Allen–Feldman sums in our DFT code (100 atoms): 828 s on 16 vCPUs (AMD EPYC)."]}